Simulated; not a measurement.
{"formula": "La2Ni4AuSi3", "space_group": "P-4m2", "property": "relaxed structure and formation energy", "method": {"name": "r²SCAN", "program": "dft", "known_error": "On alloys and other crystals with few anions or none in our tests, it missed measured formation enthalpies by 0.05 eV per atom and volumes by 1.5% on average. Its competing phases and elements may have used any of our builds. Put on one zero, their energies agreed within 0.13 meV per atom in nine of ten, but about one magnetic run in fifty ended in another state."}, "notes": ["The values with spin–orbit coupling rest on a further run, with no atom moved. All the others leave it out.", "The hull is built from a list of measured and predicted phases of these elements, in the same method. Most of those were relaxed by a learned potential and then loosely by DFT, which in a few left the potential's cell as it was.", "In our tests the cohesive energies of 22 transition metals missed by 0.4 eV per atom on average, and a compound carries its elements' errors in proportion.", "The states at the Fermi level are averaged over about 0.1 eV.", "A label such as Ni1 counts that element's sites, in the structure's order.", "The formation energy is relative to double hcp La, ferromagnetic fcc Ni, fcc Au and diamond Si.", "Our list of phases has no other structure of this formula, so none was compared."], "structure": {"cell": {"a": 4.151, "c": 9.713}, "sites": [["La", "2g", 0, 0.5, 0.2469], ["Ni", "1a", 0, 0, 0], ["Ni", "1b", 0.5, 0.5, 0], ["Ni", "2g", 0, 0.5, 0.645], ["Au", "1c", 0.5, 0.5, 0.5], ["Si", "1d", 0, 0, 0.5], ["Si", "2g", 0, 0.5, 0.8845]], "relaxed_in": "r²SCAN", "before_relaxation": {"source": "a guess, made by putting other elements into a known structure and scaling its cell", "space_group": "P-4m2", "cell": {"a": 4.206, "c": 9.655}, "sites": [["La", "2g", 0, 0.5, 0.2535], ["Ni", "1a", 0, 0, 0], ["Ni", "1b", 0.5, 0.5, 0], ["Ni", "2g", 0, 0.5, 0.6277], ["Au", "1c", 0.5, 0.5, 0.5], ["Si", "1d", 0, 0, 0.5], ["Si", "2g", 0, 0.5, 0.8759]]}}, "values": {"formation_energy_eV_per_atom": -0.65, "energy_above_hull_meV_per_atom": 114, "cohesive_energy_eV_per_atom": 5.04, "band_gap_eV": 0.0, "states_at_fermi_level_per_eV_per_atom": 0.69, "unenhanced_sommerfeld_coefficient_mJ_per_K2_per_mol_of_atoms": 1.64, "density_g_per_cm3": 7.88, "volume_Å3_per_atom": 16.74, "magnetic_order": "none", "formation_energy_with_spin_orbit_eV_per_atom": -0.657, "band_gap_with_spin_orbit_eV": 0.0, "states_at_fermi_level_with_spin_orbit_per_eV_per_atom": 0.69, "dimensions_of_bonding": 3, "is_polar": false, "nearest_neighbours_Å": {"Ni–Si": 2.33, "Ni–Au": 2.51, "La–Ni": 3.12}, "neighbours": {"La": "8 Ni (4 at 3.12 and 4 at 3.17 Å), 6 Si (4 at 3.20 and 2 at 3.22 Å) and 2 Au at 3.22 Å [1 more Si at 3.52 Å]", "Ni1 and Ni2": "4 Si at 2.36 Å, 4 Ni at 2.94 Å and 4 La at 3.17 Å", "Ni3": "3 Si (1 at 2.33 and 2 at 2.51 Å), 2 Au at 2.51 Å and 4 La at 3.12 Å", "Au": "4 Ni at 2.51 Å, 4 Si at 2.94 Å and 4 La at 3.22 Å [distorted cuboctahedron]", "Si1": "4 Ni at 2.51 Å, 4 Au at 2.94 Å and 4 La at 3.22 Å [distorted cuboctahedron]", "Si2": "5 Ni (1 at 2.33 and 4 at 2.36 Å) and 4 La at 3.20 Å [1 more La at 3.52 Å]"}, "shortest_distances_of_other_pairs_Å": {"Si–Si": 3.69}, "lowest_mixture_of_other_formulas": [{"formula": "LaNi5Si3", "space_group": "Cmcm", "share_of_atoms": 0.45, "formation_energy_eV_per_atom": -0.698, "structure_is_from": "Alexandria"}, {"formula": "LaNi2Si2", "space_group": "I4/mmm", "share_of_atoms": 0.375, "formation_energy_eV_per_atom": -0.778, "structure_is_from": "the Materials Project"}, {"formula": "La3Au4", "space_group": "R-3", "share_of_atoms": 0.175, "formation_energy_eV_per_atom": -0.904, "structure_is_by_analogy": true}], "energy_above_that_mixture_meV_per_atom": 114}, "notes_on_the_results": {"notes": ["DFT reaches this structure both by itself and after a learned potential has taken the relaxation's first steps. No distortion of lower symmetry was looked for, except any that an order of spins or orbitals brings, so the crystal may be unstable against one.", "No lower state came from starting with parallel or opposed spins. The first, coarse run had moments, which died in the relaxation."]}, "run_times": {"relaxation_and_ground_state": ["The learned potential PET-OMat, first guess at the structure, which DFT may not use (10 atoms): 10 s on 4 vCPUs (AMD EPYC).", "r²SCAN single point, 13 runs: from 13 s (10 atoms, 196 k-points, light settings) to 74 s (20 atoms, 98 k-points, spin-polarised, light settings) on 4 vCPUs (AMD EPYC), summing to 6.0 min.", "r²SCAN single point (20 atoms, 108 k-points, spin-polarised, light settings): 31 s on 16 vCPUs (AMD EPYC).", "r²SCAN relaxation, 2 runs (10 atoms, 256 k-points, spin-polarised, 5 steps): 16 to 21 s each on 16 vCPUs (AMD EPYC).", "r²SCAN relaxation, 2 runs (10 atoms, 100 k-points, spin-polarised, 5 steps): 40 to 42 s each on 4 vCPUs (AMD EPYC).", "r²SCAN single point with band energies (10 atoms, 256 k-points, bands at 144 k-points): 13 s on 16 vCPUs (AMD EPYC).", "r²SCAN single point with density of states (10 atoms, 147 k-points, 1,176-point k-mesh for the density of states): 24 s on 4 vCPUs (AMD EPYC).", "r²SCAN+SOC single point with density of states (10 atoms, 147 k-points, 1,176-point k-mesh for the density of states): 34 s on 16 vCPUs (AMD EPYC).", "Together these used 62 vCPU-minutes."]}}